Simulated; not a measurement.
{"formula": "Sr3AgPtO6", "space_group": "R-3c", "property": "magnetic moments under pressure", "method": {"name": "r²SCAN, from cells of slightly less and more volume with the shape and atoms relaxed, at 0 K", "program": "dft", "known_error": "In our tests of r²SCAN on three strongly magnetic metals, the net moment's fall with pressure was within 12% of the measured one in two of them, but three times too small in YFe₂, and in 29 crystals whose d ln m/d ln V was 1 or more, another meta-GGA found no magnetic order in half, and typically differed by a factor of two in the rest."}, "notes": ["The values leave out spin–orbit coupling.", "The remaining notes are on the crystal's structure and ground state.", "Without a U, r²SCAN can turn an insulating oxide or halide with moments into a metal.", "r²SCAN can give a metal moments that are too large, or that the real one lacks, and can choose the wrong order."], "caution": "The crystal's structure or ground state is in some doubt; see the notes after the results.", "structure": {"cell": {"a": 9.561, "c": 11.875}, "sites": [["Ag", "6a", 0, 0, 0.25], ["Sr", "18e", 0.3589, 0, 0.25], ["Pt", "6b", 0, 0, 0], ["O", "36f", 0.0213, 0.1794, 0.3998]], "relaxed_in": "r²SCAN", "starting_structure": "a guess, made by putting other elements into another crystal's structure, and relaxing or resizing it with learned potentials"}, "values": {"log_moment_slope_with_log_volume": 0.6, "hydrostatic_bulk_modulus_GPa": 110}, "ground_state": {"method": "r²SCAN", "program": "dft", "energy_above_hull_meV_per_atom": 0, "magnetic_order": "antiferromagnetic", "kind_of_order_is_decided_in_this_method": false}, "notes_on_the_results": {"notes": ["With 2% less and more volume (steps of 0.02 in ln V), and the shape and atoms relaxed, in the same magnetic order, the pressure changes by +2.31 and −2.10 GPa, which is a bulk modulus of 110 GPa. Each 1% of volume changes a by 0.35% and c by 0.29%.", "The integral of the spin density's size, which is 0.08 μB per atom, changes by −1.23% when squeezed and by +1.19% when stretched, so d ln m/d ln V is 0.60.", "The remaining notes are on the crystal's structure and ground state.", "The magnetic order is undecided, since the lowest states are too close to rank with confidence.", "The ground state's Fermi level lies about 0.3 eV below a gap of about 2.5 eV, with 4 holes between them for every 44 atoms.", "Spin–orbit coupling takes the ground state's density of states at the Fermi level from 0.34 to 0.44 per eV per atom.", "The moments vanish in a run with spin–orbit coupling, so the magnetic order that is given may exist only without it."]}, "run_times": {"this_property": ["r²SCAN relaxation in a fixed cell, 7 runs (44 atoms, 144 k-points, spin-polarised): from 2.0 min (3 steps) to 4.6 min (6 steps) on 16 vCPUs (AMD EPYC), summing to 21 min."]}}